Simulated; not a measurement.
{"formula": "ZrV2Se4", "space_group": "Cm", "property": "refractive index and optical absorption", "method": {"name": "r²SCAN by independent particles, moved to HSE06's gap, without excitons, local fields, phonons or spin–orbit coupling", "program": "dft", "known_error": "We have no test on magnets, and in our tests on 54 other crystals with direct gaps over 1.2 eV, it missed the refractive index measured below the gap by 3% on average."}, "notes": ["HSE06 can open a false gap in a magnetic chalcogenide, pnictide or intermetallic compound of V, Cr, Fe, Co or Ni that is really a metal, or make a real gap far too wide: in one of our tests three times the measured one.", "The onsets share the error of HSE06's gap. In our tests on 44 magnetic insulators of 3d metals, HSE06 missed the measured gap, mostly an edge of absorption, by 0.7 eV on average, and was usually too wide.", "The remaining notes are on the crystal's structure and ground state.", "r²SCAN can choose the wrong magnetic order, or give one to a crystal that really has none."], "caution": "Some of these results are doubtful; see the notes after them.", "values": {"refractive_index_at_long_wavelengths": 3.38, "electronic_permittivity": 11.4, "refractive_index_at_589_nm": 3.57, "refractive_index_at_589_nm_by_polarisation": {"at 51° from a": 3.28, "at 3° from b": 3.38, "at 24° from c": 4.02}, "birefringence_at_long_wavelengths": 0.195, "birefringence_at_589_nm": 0.732, "abbe_number": null, "onset_of_direct_absorption_at_1_per_μm_eV": 1.2, "onset_above_band_gap_eV": 0.22, "onset_of_direct_absorption_at_10_per_μm_eV": 1.43, "direct_absorption_at_589_nm_per_μm": 25, "efficiency_of_an_ideal_solar_cell_0.5_μm_thick_by_direct_absorption_percent": 25.3}, "structure": {"cell": {"a": 13.728, "b": 3.717, "c": 6.501, "beta": 116.84}, "sites": [["Zr", "2a", 0, 0, 0], ["V", "2a", 0.2559, 0, 0.2853], ["V", "2a", 0.5111, 0, 0.5727], ["Se", "2a", 0.1404, 0, 0.8331], ["Se", "2a", 0.3673, 0, 0.7286], ["Se", "2a", 0.626, 0, 0.3228], ["Se", "2a", 0.888, 0, 0.2654]], "relaxed_in": "r²SCAN", "starting_structure": "a calculated one, made by putting other elements into a structure from the Materials Project or the Crystallography Open Database and relaxing it with the learned potential PET-OMat"}, "ground_state": {"method": "r²SCAN", "program": "dft", "energy_above_hull_meV_per_atom": 0, "magnetic_order": "antiferromagnetic"}, "notes_on_the_results": {"notes": ["Every transition is moved up by 0.63 eV, which makes the least direct gap 1.16 eV, as in HSE06. The band gap in HSE06 is 0.97 eV, and without phonons nothing is absorbed between the two.", "The transition across r²SCAN's least direct gap is weak: its Kane energy 2|p|²/m is 0.03 eV, as a mean over polarisations. The first transition at that point whose mean Kane energy is 1 eV or more lies 2.40 eV higher.", "Some polarisation reaches 1 per μm at 1.16 eV, and at 1.28 eV all of them do, a spread of 0.13 eV. The first polarisation lies at 37° from a and the last at 35° from b, 85° apart.", "Up to 8 eV, the mean ε₂, smoothed by 0.1 eV, has peaks of 8.9 at 2.6 eV and 8.9 at 4.1 eV.", "Light of 589 nm lies above the direct gap, so the index there is the real part of a complex one, which we haven't tested and which can change fast with the wavelength. The mean index doesn't rise from 656 nm to 486, where it is 4.00 and 3.43, so it has no Abbe number.", "Sunlight (AM1.5G) offers 49.7 mA/cm² above the band gap of 0.97 eV, of which a film 500 nm thick on a mirror, with no reflection at its front, absorbs 40.4 by direct transitions. With only the radiative loss of a perfect absorber with that gap, a film's efficiency would be 25.3%. That is as uncertain as the absorption near the edge.", "The shift exceeds the gap that it corrects, so the strength of the absorption near the edge is uncertain. Where that absorption is strong, the index is uncertain too, even at long wavelengths. In a magnet one shift for all transitions is crude, and those within an ion's own shell, which colour many such crystals, are missing. Its magnetic order, with its orbitals, has less symmetry than the given structure, and so adds to any difference between polarisations. Domains, or warmth, would average that part out.", "The remaining notes are on the crystal's structure and ground state.", "In its magnetic order, a distortion shifts atoms by up to 0.02 Å, which is averaged out in the structure that is given.", "Without a U, the gap in r²SCAN of a compound with moments on an open d shell can be several times too narrow."]}, "run_times": {"this_property": ["HSE06 single point with band energies (14 atoms, 36 k-points, bands at 8 k-points, spin-polarised): 2.6 min on 16 vCPUs (AMD EPYC).", "PBEsol+U single point, 2 runs (14 atoms, 8 k-points, spin-polarised): 6 to 7 s each on 4 vCPUs (AMD EPYC).", "PBEsol+U search for the lowest filling of the orbitals (14 atoms, 8 k-points, spin-polarised, light settings): 21 s on 4 vCPUs (AMD EPYC 9R45).", "HSE06 single point with band energies (14 atoms, 36 k-points, bands at 8 k-points, spin-polarised): 9.4 min on 16 vCPUs (AMD EPYC).", "r²SCAN single point with independent-particle optics (14 atoms, 144 k-points, 189 bands, k·p interpolation between the k-points, spin-polarised): 2.8 min on 16 vCPUs (AMD EPYC).", "r²SCAN single point with independent-particle optics (14 atoms, 144 k-points, 1 k-point for the optics, 51 empty bands, spin-polarised): 86 s on 16 vCPUs (AMD EPYC).", "Together these used 4.4 vCPU-hours."]}}